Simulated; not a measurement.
{"formula": "TmCd", "space_group": "Pm-3m", "property": "the elastic constants, and the bulk, shear and Young's moduli", "method": {"name": "small strains, starting from the crystal as relaxed in BLYP", "program": "our DFT code", "run_in": "BLYP", "as_run": ["Our DFT code strained the relaxed crystal, in BLYP."], "in_general": "The cell is strained slightly along each independent direction, its atoms are relaxed, and the elastic constants are read from the stresses, in the ground state's own method and magnetic order. The moduli are Hill's means for a dense polycrystal at 0 K. They say how a perfect crystal gives at first, and nothing of when it yields or breaks. Our DFT code, VASP or ABINIT gives the forces and stresses, and our own scripts fit the constants to them. Outside our DFT code they also relax the atoms, and they correct VASP's stress for its cutoff.", "caveats": ["Our PAW files hold the 4f electrons of Tm in the core, as those of a trivalent ion, so its 4f moments and levels are left out unless a method treats that shell by name."]}, "notes": ["Our DFT code strained the relaxed crystal, in BLYP."], "values": {"bulk_modulus_in_GPa": 55, "shear_modulus_in_GPa": 23, "Young's_modulus_in_GPa": 61}, "structure": {"cell": {"a": 3.748}, "sites": [["Tm", "1a", 0, 0, 0], ["Cd", "1b", 0.5, 0.5, 0.5]], "relaxed_in": "BLYP", "starting_structure": "a measured one from the Crystallography Open Database"}, "notes_on_the_results": {"notes": ["Elastic constants in GPa (atoms relaxed under strains of about 2%): C₁₁ = 70.4, C₁₂ = 46.6, C₄₄ = 35.7.", "A polycrystal, by Hill's mean: bulk modulus 54.5 GPa, shear modulus 23.0 GPa, Young's modulus 60.5 GPa, Poisson's ratio 0.32."]}, "run_times": {"this_calculation": ["Our DFT code, BLYP relaxation in a fixed cell for the elastic constants, 2 runs (2 atoms, 22×22×22 k-mesh, 1 step): 5 s each on 16 vCPUs (AMD EPYC)."]}}